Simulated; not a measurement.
{"formula": "Ta7Cu10Ga34", "space_group": "Cmmm", "property": "orbital make-up of the electronic states", "method": {"name": "r²SCAN, with Löwdin's projections of the states", "program": "our DFT code", "known_error": "In our tests on 61 crystals, our DFT code and VASP agreed within 0.05 eV on a centre and 1 point on a share nine times in ten, but another choice of orbitals often changes a share by 10 to 60% of itself, and typically moves a centre by 0.1 eV, or by 0.3 for an early metal's d and 0.7 for a metal's p."}, "notes": ["Our DFT code projects the states on free atoms' orbitals, made orthogonal by Löwdin's method, and our own script averages over energy, so counts and shares are approximate.", "A shell's centre is the mean energy of the middle 80% of its filled states, over all its element's atoms, and its marks are the means around their 10% and 90% points. Its count includes its share of the bonds, so a formally empty shell has one too.", "Energies are from the Fermi level, and states are counted down to −12 eV, or −17 for Ta 5d, Ga 4s and Ga 4p. A shell may have gaps between its marks, so its centre is a mean and needn't be a level. Weight in a distant band can pull a mark far out, and the centre too.", "Densities of states are of both spins, and are converged to about 5%, except beside narrow peaks and in dips. Those at the Fermi level are averaged over about 0.1 eV, so beside a steep edge they take in its tail.", "The rest of the states lies in shells that aren't named, such as most elements' outer s, or in no orbital, as between the atoms. Most metals' empty p shells aren't projected on, so their neighbours' counts and shares take in part of that weight.", "These states are calculated without spin–orbit coupling, which would split Ta 5d."], "structure": {"cell": {"a": 12.159, "b": 23.464, "c": 5.704}, "sites": [["Ta", "2a", 0, 0, 0], ["Ta", "4i", 0, 0.228, 0], ["Ta", "8q", 0.2002, 0.3914, 0.5], ["Cu", "2b", 0.5, 0, 0], ["Cu", "2d", 0, 0, 0.5], ["Cu", "4e", 0.25, 0.25, 0], ["Cu", "4j", 0, 0.2301, 0.5], ["Cu", "8p", 0.163, 0.4163, 0], ["Ga", "4i", 0, 0.1161, 0], ["Ga", "8n", 0, 0.4091, 0.2715], ["Ga", "8o", 0.3447, 0, 0.2809], ["Ga", "16r", 0.1164, 0.3063, 0.2502], ["Ga", "16r", 0.1484, 0.0581, 0.2517], ["Ga", "16r", 0.1579, 0.1769, 0.2672]], "relaxed_in": "r²SCAN", "starting_structure": "a calculated one from the Materials Cloud three-dimensional crystals database, as copied in the data set Massive Atomic Diversity"}, "values": {"filled_shells": {"Ta 5d": {"electrons_per_atom": 4.4, "centre_eV": -2.66, "lower_mark_eV": -6.4, "upper_mark_eV": -0.8}, "Cu 3d": {"electrons_per_atom": 9.7, "centre_eV": -3.58, "lower_mark_eV": -4.7, "upper_mark_eV": -2.4}, "Ga 4s": {"electrons_per_atom": 1.1, "centre_eV": -6.88, "lower_mark_eV": -10.4, "upper_mark_eV": -2.5}, "Ga 4p": {"electrons_per_atom": 2.1, "centre_eV": -4.08, "lower_mark_eV": -8.9, "upper_mark_eV": -1.1}}, "states_at_the_fermi_level_per_eV_per_atom": 0.22, "mean_states_per_eV_per_atom_in_ranges_from_the_fermi_level": {"−1.5 to 0 eV": 0.31, "−0.3 to 0 eV": 0.23, "0 to 0.3 eV": 0.21, "0 to 1.5 eV": 0.29}, "shares_at_the_fermi_level_percent": {"Ga 4p": 53, "Ta 5d": 28, "Ga 4s": 8, "Cu 3d": 6, "the rest": 6}, "states_at_the_fermi_level_per_eV_per_atom_of_its_element": {"Ta 5d": 0.45, "Cu 3d": 0.067, "Ga 4s": 0.026, "Ga 4p": 0.18}}, "ground_state": {"method": "r²SCAN", "program": "our DFT code", "energy_above_hull_meV_per_atom": 0, "magnetic_order": "none"}, "notes_on_the_results": {"notes": ["Within 1.5 eV of the Fermi level the density of states, per eV and atom and averaged over about 0.1 eV, is highest (0.58) at the lower end of that range. Within 1.5 eV of the Fermi level it is lowest (0.20) at +0.20 eV."]}, "run_times": {"this_property": ["Our DFT code, r²SCAN single point with density of states (51 atoms, 96 k-points, 432-point k-mesh for the density of states): 10 min on 16 vCPUs (AMD EPYC)."]}}